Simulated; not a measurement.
{"formula": "In7AlP8", "space_group": "F-43m", "property": "point defect", "of": {"defect": "C on P's site", "site": ["P", "16e", 0.875, 0.875, 0.875]}, "method": {"name": "HSE06 supercell at one k-point, with the atoms held where r²SCAN+rVV10 left them after a search in PBEsol, and corrected for its size", "program": "VASP 6.6.1, with our DFT code for the band gap and the permittivities, and pydefect 0.10.1 for the correction", "known_error": "Only two deep acceptors' levels were checked, which were 0.06 and 0.13 eV deeper than measured."}, "notes": ["Charges from +1 to −1 were calculated, in a supercell of 64 atoms whose images lie 11.7 Å apart. There, at one mean-value k-point, away from Γ, VASP relaxed nine defect structures with PBEsol, and then, with r²SCAN+rVV10, the best at each charge that the defect held. A relaxation stops, often at its first step in the second functional, once it is predicted to gain under 4 meV more in the first or 8 meV in the second, and that gain is counted. One that runs out of steps may have up to 50 meV left. The size correction (after Kumagai and Oba) uses a static permittivity of 12.0. Of two sites it is on the one that is lowest at a charge of −1, by 0.04 eV in PBEsol. Its other charges were started only there, and on another site its levels may differ.", "Only the nearest neighbours are listed, so longer bonds may be left out.", "A shallow level's depth isn't the hybrid's own, since the model takes its mass and permittivity from the study in r²SCAN.", "The remaining notes are on the crystal's structure and ground state.", "The gap in r²SCAN+rVV10 is typically 20 to 30% too narrow, by our tests."], "caution": "Some of these results are doubtful; see the notes after them.", "structure": {"cell": {"a": 11.663}, "sites": [["In", "4a", 0, 0, 0], ["In", "24g", 0.0006, 0.25, 0.25], ["Al", "4b", 0.5, 0.5, 0.5], ["P", "16e", 0.3806, 0.3806, 0.3806], ["P", "16e", 0.875, 0.875, 0.875]], "relaxed_in": "r²SCAN+rVV10", "starting_structure": "an ordered model of a disordered alloy, made by putting other elements into a structure from the Materials Project or the Crystallography Open Database and relaxing it with the learned potential PET-OMat"}, "values": {"host_band_gap_eV": 1.7, "stable_charges": [0, -1], "transition_levels": [{"charges": "0/-1", "above_valence_band_eV": 0.06, "below_conduction_band_eV": 1.64, "kind": "shallow acceptor"}]}, "ground_state": {"method": "r²SCAN+rVV10", "program": "our DFT code", "energy_above_hull_meV_per_atom": 9, "magnetic_order": "none"}, "notes_on_the_results": {"notes": ["VASP then ran HSE06 on two of the defect's structures and on the perfect cell, with the atoms held. Those are the states that were stable in r²SCAN or might become so, and the hybrid hasn't tested any other charge. The valence-band top is the perfect cell's highest level, moved by r²SCAN's step from its k-point to the true top, and the gap of 1.7 eV is HSE06's by our DFT code.", "As the Fermi level rises through the gap, the defect's charge goes from 0 to −1. (0/−1) is shallow: no deeper state of its hole was found, and a hydrogen-like model with a calculated band mass of 0.65 free-electron masses binds it by roughly 0.061 eV. No positive state was found to be stable in the gap.", "Counting from the valence-band top, the study from r²SCAN+rVV10's energies, in the same gap, has (0/−1) shallow, about 0.061 eV from the valence-band top by a hydrogen-like model.", "At a charge of −1, it has 4 In at 2.21 Å, where P had 4 In at 2.53 Å.", "In HSE06 some of the charge is in a band at a charge of 0, so that state is left out.", "These further numbers aren't settled. A state at a charge of 0 isn't counted, since some of the charge is in a band. If it is counted, then by HSE06's own states, at 0 and −1, (0/−1) lies 0.10 eV above the valence-band top. The energy of so spread a hole depends on the cell. At its one k-point, the perfect crystal's highest filled level lies 0.14 eV below the valence-band top, and the hole gains up to 0.08 eV by exchange with itself."]}, "run_times": {"this_property": ["Our DFT code, r²SCAN single point, 2 runs (16 atoms): 6 s (3×3×3 k-mesh) and 10 s (5×5×5 k-mesh) on 4 vCPUs (AMD EPYC).", "Our DFT code, r²SCAN single point with band energies, 3 runs (16 atoms): from 11 s (3×3×3 k-mesh, bands at 2 k-points) to 17 s (4×4×4 k-mesh, bands at 4 k-points) on 4 vCPUs (AMD EPYC), summing to 42 s.", "Our DFT code, HSE06 single point (16 atoms, 4×4×4 k-mesh): 47 s on 16 vCPUs (AMD EPYC).", "Our DFT code, r²SCAN DFPT Γ-point phonons, permittivity and Born charges with their ground state (16 atoms, 4×4×4 k-mesh, 4×4×4 k-mesh for the density and further k-points of its own for the field's response): 74 s on 16 vCPUs (AMD EPYC).", "pydefect, finite-size charge corrections, 9 runs: 2 to 3 s each on 4 vCPUs, summing to 20 s.", "Its runs, timed or not, include those on the perfect crystal, and the semilocal search for the defect's structures."]}}